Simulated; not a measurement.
{"formula": "Mn2CrSe6", "space_group": "C2/m", "property": "magnetic moments under pressure", "method": {"name": "r²SCAN+rVV10, from cells of slightly less and more volume with the shape and atoms relaxed, at 0 K", "program": "dft", "known_error": "In our tests of r²SCAN on three strongly magnetic metals, the net moment's fall with pressure was within 12% of the measured one in two of them, but three times too small in YFe₂, and in 29 crystals whose d ln m/d ln V was 1 or more, another meta-GGA found no magnetic order in half, and typically differed by a factor of two in the rest."}, "notes": ["Its molecules, chains or layers are only weakly bound to one another, so the modulus, and any slope per GPa, is rough.", "The remaining notes are on the crystal's structure and ground state.", "Without a U, r²SCAN+rVV10 can turn an insulating sulfide or selenide with moments into a metal, as r²SCAN did GaV₄S₈ in our tests, though most such metals had no gap in HSE06 either.", "r²SCAN+rVV10 can give a metal moments that are too large, or that the real one lacks, and can choose the wrong order."], "structure": {"cell": {"a": 15.509, "b": 3.52, "c": 7.261, "beta": 104.95}, "sites": [["Mn", "4i", 0.3341, 0, 0.6675], ["Cr", "2a", 0, 0, 0], ["Se", "4i", 0.1669, 0, 0.0946], ["Se", "4i", 0.168, 0, 0.5726], ["Se", "4i", 0.4981, 0, 0.7542]], "relaxed_in": "r²SCAN+rVV10", "starting_structure": "a calculated one from the Alexandria database"}, "values": {"log_moment_slope_with_log_volume": 0.4, "hydrostatic_bulk_modulus_GPa": 33.9}, "ground_state": {"method": "r²SCAN+rVV10", "program": "dft", "energy_above_hull_meV_per_atom": 7, "magnetic_order": "ferromagnetic"}, "notes_on_the_results": {"notes": ["With 2% less and more volume (steps of 0.02 in ln V), and the shape and atoms relaxed, in the same magnetic order, the pressure changes by +0.75 and −0.60 GPa, which is a bulk modulus of 33.9 GPa. Each 1% of volume changes a by 0.41%, b by 0.14% and c by 0.60%, and the angles too.", "The integral of the spin density's size, which is 1.29 μB per atom, changes by −0.81% when squeezed and by +0.80% when stretched, so d ln m/d ln V is 0.40. The net moment changes by +0.006 and −0.009 μB per formula unit."]}, "run_times": {"this_property": ["r²SCAN+rVV10 relaxation in a fixed cell, 9 runs (9 atoms, 525 k-points, spin-polarised): from 35 s (2 steps) to 56 s (3 steps) on 16 vCPUs (AMD EPYC), summing to 7.0 min."]}}